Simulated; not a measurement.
{"formula": "HfCuBi", "space_group": "Pmma", "property": "Bader charges", "method": {"name": "r²SCAN+rVV10, with Bader's analysis of the density", "program": "our DFT code", "known_error": "In our tests on over 100 crystals, our DFT code's and VASP's mean charges of an element differed by 0.01 e in the median, and by about 0.3 e at most, in perchlorates, where our DFT code's match a calculation with all the electrons."}, "notes": ["A Bader charge is not an oxidation state: in a salt it's usually smaller, and in an alloy it also counts how the atoms share the space.", "Our own script averages the atoms' charges, and gives any maximum of the density on a bond between two like atoms of a non-metal or metalloid to those atoms.", "Electrons between the atoms, as in an electride, count as an atom's unless the density has a maximum there.", "The values leave out spin–orbit coupling."], "caution": "The crystal's structure or ground state is in some doubt; see the notes after the results.", "structure": {"cell": {"a": 4.172, "b": 3.222, "c": 10.003}, "sites": [["Hf", "2e", 0.25, 0, 0.1545], ["Cu", "2f", 0.25, 0.5, 0.9367], ["Bi", "2f", 0.25, 0.5, 0.6651]], "relaxed_in": "r²SCAN+rVV10", "starting_structure": "a calculated one from the Alexandria database"}, "values": {"mean_charges_e": {"Hf": 1.47, "Cu": -0.92, "Bi": -0.55}, "mean_basin_volumes_Å3": {"Hf": 15.6, "Cu": 15.6, "Bi": 36.0}}, "ground_state": {"method": "r²SCAN+rVV10", "program": "our DFT code", "energy_above_hull_meV_per_atom": 41, "magnetic_order": "antiferromagnetic"}, "notes_on_the_results": {"notes": ["The remaining notes are on the crystal's structure and ground state.", "DFT often gives a metal weak moments that the real one lacks, so this one's may not be real."]}, "run_times": {"this_property": ["Our DFT code, r²SCAN+rVV10 single point with Bader charges (12 atoms, 352 k-points, spin-polarised): 96 s on 16 vCPUs (AMD EPYC)."]}}